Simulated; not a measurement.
{"formula": "CeN", "space_group": "Fm-3m", "property": "an insulator's band gap by Slater's half-occupation idea, a semilocal stand-in for GW", "method": {"name": "the DFT-1/2 method, starting from the crystal as relaxed in r²SCAN", "program": "VASP 6.6.1; Quantum ESPRESSO 7.5 for the free atoms' tabulated potentials", "run_in": "PBEsol-1/2", "in_general": "Ferreira, Marques and Teles's method (2008) adds to PBEsol the change in an atom's potential on losing half an electron, cut off to give the widest gap. It is self-consistent, without spin–orbit coupling. Against Tran and Blaha's measured gaps (2017), ours average 0.3 eV too wide for 32 semiconductors (at worst 1.0), and too narrow for five wide-gap oxides (0.5), seven wide-gap halides (1.0), and copper(I) oxide and halides (0.9). Quantum ESPRESSO's atomic code gives that change in the potential, and VASP the levels. Our own scripts trim the change, add it to the PAW data, choose the shells and radii, and find the band edges.", "caveats": ["The method is poor for magnets. In our tests the gaps of Fe₂O₃, MnO and NiO lay 0.6, 1.6 and 3.3 eV under the measured ones, Cr₂O₃'s wasn't widened, and CoO's and EuO's stayed closed. Both spins have the same correction here, but Doumont, Tran and Blaha (2019) did little better on the first five with one that depends on the spin. It can also err the other way: ferromagnetic GdN got a least direct gap of 1.9 eV, for a measured optical gap of 0.9 (Trodahl et al., 2007).", "Its base functional and its rule for d shells were kept here partly because the alternatives overshot measured gaps further, and this crystal may have been among those compared."]}, "notes": ["The method is poor for magnets. In our tests the gaps of Fe₂O₃, MnO and NiO lay 0.6, 1.6 and 3.3 eV under the measured ones, Cr₂O₃'s wasn't widened, and CoO's and EuO's stayed closed. Both spins have the same correction here, but Doumont, Tran and Blaha (2019) did little better on the first five with one that depends on the spin. It can also err the other way: ferromagnetic GdN got a least direct gap of 1.9 eV, for a measured optical gap of 0.9 (Trodahl et al., 2007)."], "caution": "Some of these results are doubtful; see the notes after them.", "values": {"band_gap_in_PBEsol-1/2_in_eV": 0, "excess_of_the_least_direct_gap_over_the_band_gap_in_PBEsol-1/2_in_eV": null}, "structure": {"cell": {"a": 5.08}, "sites": [["Ce", "4a", 0, 0, 0], ["N", "4b", 0.5, 0.5, 0.5]], "relaxed_in": "r²SCAN", "starting_structure": "a measured one from the Crystallography Open Database"}, "notes_on_the_results": {"notes": ["Band gap in PBEsol-1/2, by VASP, on the structure and in the magnetic order that r²SCAN gave: none, as the valence and conduction bands overlap, by at least 0.34 eV. It began from free atoms with the ground state's moments, so a shell that has a choice of orbitals may have filled others than the ground state's.", "In plain PBEsol, the valence top's projection on the atoms' orbitals is 94% Ce f. Half an electron was taken from Ce 4f.", "The radius was scanned on a coarser k-mesh, where plain PBEsol gives no gap, and its bands overlap by at least 1.19 eV. With Ce 4f's potential cut off at any of 8 radii from 0.47 to 3.07 Å, there is no gap.", "With the correction, the projection is 91% Ce f at the valence top, and 98% Ce d at the conduction bottom.", "Band gap in r²SCAN itself, by our DFT code in the ground state: none, so it is a metal.", "Moments within atomic spheres in PBEsol-1/2: Ce 0.82 μB (r²SCAN has 0.60)."], "on_the_method": {"caveats": ["Band gap in PBEsol-1/2, by VASP, on the structure and in the magnetic order that r²SCAN gave: none, as the valence and conduction bands overlap, by at least 0.34 eV. It began from free atoms with the ground state's moments, so a shell that has a choice of orbitals may have filled others than the ground state's."]}}, "run_times": {"this_calculation": ["VASP, PBEsol-1/2 ground state and band-edge search, with the coarser runs that choose the correction (2 atoms, 9×9×9 k-mesh, spin-polarised): 5.5 min on 16 vCPUs (Intel Xeon)."]}}